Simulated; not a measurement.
{"formula": "SrRhIrSn2", "space_group": "P4/nmm", "property": "plasma frequency and Fermi velocity", "method": {"name": "r²SCAN", "program": "The DFT code and BoltzTraP2 26.3.1", "known_error": "In our tests on 28 metals, its plasma frequencies missed the measured ones by 13% in the median and were mostly too high, most of all in the magnets Fe and FeSn, at 1.7 and 2.6 times the measured."}, "notes": ["BoltzTraP2 interpolated the bands from 105 irreducible k-points. The sums over the Fermi surface are at 300 K, without spin–orbit coupling. The plasma frequency is Drude's, unscreened. All electrons are taken to have one mean free path λ, which isn't calculated. Correlations that make electrons heavier are left out."], "structure": {"origin_choice": 2, "cell": {"a": 4.554, "c": 10.733}, "sites": [["Sr", "2c", 0.25, 0.25, 0.2459], ["Rh", "2a", 0.75, 0.25, 0], ["Ir", "2c", 0.25, 0.25, 0.631], ["Sn", "2b", 0.75, 0.25, 0.5], ["Sn", "2c", 0.25, 0.25, 0.8762]], "relaxed_in": "r²SCAN", "starting_structure": "a calculated one from the Open Quantum Materials Database"}, "values": {"plasma_frequency_eV": 3.35, "rms_fermi_velocity_1e5_m_per_s": 4.61, "resistivity_times_mean_free_path_1e-16_ohm_m2": 21.7, "lowest_plasma_frequency_eV": 2.0, "highest_plasma_frequency_eV": 3.85, "resistivity_times_mean_free_path_along_best_axis_1e-16_ohm_m2": 16.5, "resistivity_times_mean_free_path_along_worst_axis_1e-16_ohm_m2": 59.6}, "ground_state": {"method": "r²SCAN", "program": "dft", "energy_above_hull_meV_per_atom": 0, "magnetic_order": "none"}, "notes_on_the_results": {"notes": ["The plasma frequency is 3.85 eV in the ab plane and 2.00 along c, with a root mean square of 3.35. On their own k-mesh, these sums have 0.45 states per eV and atom at the Fermi level.", "The resistivity times λ is 16.5 × 10⁻¹⁶ Ω m² in the ab plane and 59.6 along c, with a harmonic mean of 21.7."]}, "run_times": {"this_property": ["r²SCAN single point with band energies (10 atoms, 196 k-points, bands at 40 k-points): 25 s on 4 vCPUs (AMD EPYC).", "r²SCAN single point with band energies, 2 runs (10 atoms, 196 k-points): 13 s (bands at 105 k-points) and 21 s (bands at 320 k-points) on 16 vCPUs (AMD EPYC).", "BoltzTraP2, band interpolation and Boltzmann transport, 2 runs (10 atoms, 11 bands): 6 s (40 irreducible k-points) and 7 s (105 irreducible k-points) on 4 vCPUs (AMD EPYC).", "Together these used 12 vCPU-minutes."]}}